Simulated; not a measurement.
{"formula": "UOSeBr", "space_group": "R3m", "property": "band gap", "method": {"name": "HSE06, without phonons or spin–orbit coupling", "program": "dft", "known_error": "We have no test on such magnets, and in our tests on four magnetic dioxides of actinides HSE06 missed the measured gap by 0.3 eV on average."}, "notes": ["The least direct gap is taken within one spin.", "HSE06's band edges were sought on its k-mesh, at points where the ground state's bands lie at or near their edges, and where its own levels pointed to a narrower gap. So a place that symmetry doesn't fix is usually taken from those bands, and is only rough.", "HSE06 with spin–orbit coupling isn't set up here for magnets.", "Spin–orbit coupling, which is left out, splits a partly filled f shell, and may change this gap markedly.", "Coordinates of k are in the reciprocal axes of the conventional cell.", "The remaining notes are on the crystal's structure and ground state.", "A partly filled 5f shell has several states in r²SCAN, and a calculation can end in one that is up to 0.1 eV per atom above the lowest, with another gap and another ranking of the magnetic orders.", "The ground state's moments on uranium are the spins alone, without the orbital moments that spin–orbit coupling brings. The real moments on uranium, and their order, may be quite different, or they may vanish.", "r²SCAN puts the filled 5f levels of uranium too high and the empty ones too low, so the real gap may be much wider than r²SCAN's, as it was by 1.5 to 2 eV in our tests of three dioxides.", "The ground state's two gaps alone don't show whether spin–orbit coupling has inverted the bands.", "r²SCAN+rVV10 can choose the wrong magnetic order, or give one to a crystal that really has none."], "caution": "Some of these results are doubtful; see the notes after them.", "values": {"band_gap_eV": 1.27, "gap_type": "between opposite spins", "valence_top_at": "Γ", "conduction_bottom_at": "near k = (0.34, 0.34, 0.19)", "least_direct_gap_eV": 1.86, "least_direct_gap_at": "near k = (0.1, 0.1, 0)", "band_gap_with_spin_orbit_eV": null}, "structure": {"cell": {"a": 3.821, "c": 21.134}, "sites": [["U", "3a", 0, 0, 0], ["O", "3a", 0, 0, 0.3243], ["Se", "3a", 0, 0, 0.7529], ["Br", "3a", 0, 0, 0.5633]], "relaxed_in": "r²SCAN+rVV10", "starting_structure": "a calculated one from the Alexandria database"}, "ground_state": {"method": "r²SCAN+rVV10", "program": "dft", "energy_above_hull_meV_per_atom": 100, "band_gap_eV": 0.44, "band_gap_with_spin_orbit_eV": 0.18, "magnetic_order": "ferromagnetic", "kind_of_order_is_decided_in_this_method": false}, "notes_on_the_results": {"notes": ["The valence top is in the minority spin, and the conduction bottom in the other.", "HSE06's state is the lower of two that were found with the d or f orbitals filled differently, by 51 meV per atom.", "The remaining notes are on the crystal's structure and ground state.", "The gap depends on the magnetic order: on the k-points of the final runs in r²SCAN+rVV10, an order with opposed spins at +1.9 meV per U has a gap about 0.3 eV wider than the given order's."]}, "run_times": {"this_property": ["HSE06 single point with band energies, 2 runs (4 atoms, 100 k-points, bands at 9 k-points, spin-polarised): 3.9 to 7.2 min each on 16 vCPUs (Intel Xeon).", "PBEsol+U single point, 2 runs (4 atoms, 30 k-points, spin-polarised): 9 to 42 s each on 4 vCPUs (Intel Xeon).", "PBEsol+U search for the lowest filling of the orbitals (4 atoms, 30 k-points, spin-polarised, light settings): 65 s on 4 vCPUs (Intel Xeon).", "Together these used 3.1 vCPU-hours."]}}